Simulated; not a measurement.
{"series": "Knocking Hf, kicked with any ligands of its own, off a rearranged form of bare monoclinic HfO₂(001), along the normal, after a modification (O replaced by 2 Br)", "what_changes": "the coverage, and with it the site", "about": "These values are gathered from the members' own records, and the series may have further members that aren't given here. A pair of members is compared in the methods that have both. The methods disagree on it if two put it in opposite orders, each by more than any stated margin, and it's otherwise too close to tell if one is within that margin. Signs are counted likewise. A percentage is null where the mean size is within the margin. Agreement between methods doesn't show that they're right.", "quantities": [{"quantity": "the least kick that takes it off, in eV", "methods_and_checks": ["Molecular dynamics in r²SCAN in VASP, on few k-points, with each threshold found to within 3%. Where surfaces are compared, each has one site, chosen for its few bonds to the host, and beside a foreign atom if any is. It needn't be the easiest site. A group's atoms all get the same velocity, and the threshold for a recoil of just one of them could be quite different. A sample was searched again in other functionals. Three thresholds in r²SCAN were checked against electron-beam damage. A threshold's largest part is the energy to free an atom, which was checked by 24 elements' cohesive energies, without zero-point or spin–orbit terms. In r²SCAN those are a mean of 0.36 eV (6%) off, and the differences between elements 0.51 eV (25%), of which 94% have the right sign. The three thresholds meet the marks that were set beforehand, and those differences miss theirs, of 20%. Neither check has a surface of this sort, so it's unchecked."], "members": [{"member": "none: Hf from atom 84, with 5 bonds to O", "note": "HfO₂ leaves. Its own record lists doubts.", "r²SCAN": 14.4}, {"member": "1 in the cell, or 0.9 per nm²: Hf from atom 87, with 6 bonds to Br and O", "note": "HfO₂ leaves. It probably has to squeeze past another atom. After a weaker kick it comes back while moving fast sideways, and might then bounce off. Its own record lists doubts.", "r²SCAN": 14.6}, {"member": "3 in the cell, or 2.8 per nm²: HfBr from atom 87, with 4 bonds to Br and O", "note": "HfBr₂O leaves. After a weaker kick it comes back while moving fast sideways, and might then bounce off. Its own record lists doubts.", "r²SCAN": 14.4}]}, {"quantity": "the frozen removal energy, in eV", "methods_and_checks": ["In VASP, on few k-points. The energy to take the kicked atoms far away with every atom frozen, theirs and the slab's, as single points on the r²SCAN structure. The slab and the free atoms are each neutral, and each the lowest that a few starting spins led to. The other methods start from r²SCAN's electronic states, and only rVV10 has long-range dispersion. Nothing relaxes, so it's more than a desorption energy. It can't be measured."], "members": [{"member": "none: Hf from atom 84, with 5 bonds to O", "note": "Its own record lists doubts.", "r²SCAN": 23.26, "r²SCAN+rVV10": 23.56, "PBEsol": 23.49, "RPBE": 21.19, "HSE06": 23.26}, {"member": "1 in the cell, or 0.9 per nm²: Hf from atom 87, with 6 bonds to Br and O", "note": "Its own record lists doubts.", "r²SCAN": 23.61, "r²SCAN+rVV10": 23.92, "PBEsol": 23.69, "RPBE": 21.34, "HSE06": 23.72}, {"member": "3 in the cell, or 2.8 per nm²: HfBr from atom 87, with 4 bonds to Br and O", "note": "Its own record lists doubts.", "r²SCAN": 17.76, "r²SCAN+rVV10": 18.14, "PBEsol": 17.64, "RPBE": 15.75, "HSE06": 17.74}], "agreement": {"margin": 0.1, "all methods": {"on_each_member's_sign": {"agree": 3, "disagree": 0}, "on_each_pair's_order": {"agree": 3, "disagree": 0}}, "r²SCAN+rVV10 against r²SCAN": {"on_each_member's_sign": {"agree": 3, "disagree": 0}, "on_each_pair's_order": {"agree": 3, "disagree": 0}, "mean_difference": 0.33, "mean_absolute_difference_as_percent_of_the_mean_size": 1.5, "mean_absolute_difference_in_changes_between_members_as_percent_of_their_mean_size": 1.4}, "PBEsol against r²SCAN": {"on_each_member's_sign": {"agree": 3, "disagree": 0}, "on_each_pair's_order": {"agree": 3, "disagree": 0}, "mean_difference": 0.0633, "mean_absolute_difference_as_percent_of_the_mean_size": 0.7, "mean_absolute_difference_in_changes_between_members_as_percent_of_their_mean_size": 6.0}, "RPBE against r²SCAN": {"on_each_member's_sign": {"agree": 3, "disagree": 0}, "on_each_pair's_order": {"agree": 3, "disagree": 0}, "mean_difference": -2.12, "mean_absolute_difference_as_percent_of_the_mean_size": 9.8, "mean_absolute_difference_in_changes_between_members_as_percent_of_their_mean_size": 4.4}, "HSE06 against r²SCAN": {"on_each_member's_sign": {"agree": 3, "disagree": 0}, "on_each_pair's_order": {"agree": 3, "disagree": 0}, "mean_difference": 0.03, "mean_absolute_difference_as_percent_of_the_mean_size": 0.2, "mean_absolute_difference_in_changes_between_members_as_percent_of_their_mean_size": 2.2}}}]}